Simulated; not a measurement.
{"formula": "Sr2GaAlS5", "space_group": "Cmc2_1", "property": "spontaneous polarisation and its reversal", "method": {"name": "r²SCAN, by the Berry phase along a path from a relaxed non-polar structure, at 0 K", "program": "The DFT code, with our own scripts for that structure, the path, the branch and the barrier", "known_error": "In our tests on 22 ferroelectric phases, the polarisation at 0 K was typically 28% from the one measured at finite temperature and usually too high, by half or more in all five with barriers under 5 meV per atom. At worst it was 6.6 times the measured one in SrBi₂Ta₂O₉ and 3.5 times in Sn₂P₂S₆, or 1.9 and 2.3 times other published values, which we took up only after seeing those misses. No measurement tests the barrier or the field."}, "notes": ["The polarisation is the change from the reference, a non-polar structure halfway to the reversed crystal, on the one branch that the Berry phase follows over 6 points of a path from there to the crystal, which are interpolated and not relaxed. It is the charge that this route carries, and one that moves other atoms, or turns whole molecules, can give another size or the opposite sign.", "The reference was relaxed with its symmetry held, and is given with its own axes, origin and order of sites.", "The reference is the top of the path. Another route could be easier.", "The ideal field comes from the path's steepest slope of the energy against the polarisation, with the whole crystal turning over at once. Real crystals switch at far lower fields, by moving the walls between domains, if they don't break down first.", "Of two far references that were found, DFT was given only the one that a learned potential, PET-OMat, chose after relaxing each itself. No value here is the potential's.", "References were sought only in the crystal's primitive cell. An antipolar order that needs a larger cell wasn't tried, and could lie far lower, even below the crystal.", "The remaining notes are on the crystal's structure and ground state.", "The gap in r²SCAN is typically 20 to 30% too narrow, by our tests."], "caution": "Some of these results are doubtful; see the notes after them.", "values": {"spontaneous_polarisation_μC_per_cm2": 38.1, "switching_barrier_upper_bound_meV_per_atom": 155, "polar_well_depth_upper_bound_meV_per_atom": 155, "ideal_switching_field_upper_bound_MV_per_cm": 68.0, "its_components_along_the_axes_μC_per_cm2": {"c": 38.1}, "quanta_between_branches_μC_per_cm2": {"c": 48.1}, "shifts_along_the_polarisation_Å": {"Sr1": 0.37, "Sr2": 0.47, "Ga": 0.94, "Al": 0.03, "S1": -0.34, "S2": -0.02, "S3": 0.07, "S4": 0.38, "S5": -0.09}, "reference_band_gap_eV": 0.7, "reference_energy_above_the_crystal_meV_per_atom": 155, "reference_structure": {"space_group": "Cmcm", "cell": {"a": 3.767, "b": 18.169, "c": 12.125}, "sites": [["Sr", "8f", 0, 0.3948, 0.0656], ["Ga", "4c", 0, 0.0898, 0.25], ["Al", "4c", 0, 0.7299, 0.25], ["S", "4a", 0, 0, 0], ["S", "4c", 0, 0.5239, 0.25], ["S", "4c", 0, 0.8498, 0.25], ["S", "8f", 0, 0.1906, 0.1221]]}}, "structure": {"cell": {"a": 3.729, "b": 17.856, "c": 12.011}, "sites": [["Sr", "4a", 0, 0.1155, 0], ["Sr", "4a", 0, 0.1249, 0.3768], ["Ga", "4a", 0, 0.4378, 0.232], ["Al", "4a", 0, 0.2247, 0.6558], ["S", "4a", 0, 0.045, 0.6249], ["S", "4a", 0, 0.2848, 0.0244], ["S", "4a", 0, 0.3125, 0.2875], ["S", "4a", 0, 0.3494, 0.6849], ["S", "4a", 0, 0.4955, 0.3961]], "relaxed_in": "r²SCAN", "starting_structure": "a calculated one from the Alexandria database"}, "ground_state": {"method": "r²SCAN", "program": "dft", "energy_above_hull_meV_per_atom": 82, "magnetic_order": "none"}, "notes_on_the_results": {"notes": ["The shifts of the crystal's sites run from the reference to the crystal, and are measured from the mean of the S atoms. The largest shift in any direction is 1.06 Å, of Ga.", "The path has a gap at every point that was calculated.", "The search went on to far references, which take a large shear, or a shift of over 1.2 Å for some atom or 0.56 Å as a root mean square. Their paths' values are printed only for comparison, since a real crystal may well not switch by so long a route.", "A far one, in space group C2/c, lies 320 meV per atom above the crystal. Its unrelaxed path's barrier is 320 meV per atom, and it carries 58.2 μC/cm²."]}, "run_times": {"this_property": ["r²SCAN relaxation (18 atoms, 24 k-points, 11 steps): 63 s on 4 vCPUs (Intel Xeon).", "r²SCAN relaxation, 3 runs (18 atoms): from 12 s (24 k-points, 11 steps) to 17 s (81 k-points, 5 steps) on 16 vCPUs (Intel Xeon), summing to 43 s.", "r²SCAN single point (18 atoms, 120 k-points): 25 s on 4 vCPUs (Intel Xeon).", "r²SCAN single point (18 atoms, 120 k-points): 12 s on 16 vCPUs (Intel Xeon).", "r²SCAN single point with band energies, 5 runs (18 atoms, 81 k-points): from 11 s (bands at 25 k-points) to 26 s (bands at 120 k-points) on 16 vCPUs (Intel Xeon), summing to 84 s.", "r²SCAN single point with band energies (18 atoms, 81 k-points, bands at 8 k-points): 27 s on 4 vCPUs (Intel Xeon).", "r²SCAN single point with Berry-phase polarisation, 16 runs (18 atoms, 147 k-points): 7 to 26 s each on 16 vCPUs, summing to 4.3 min.", "The learned potential PET-OMat, screening of polarisation-switching paths (18 atoms, 2 paths): 20 s on 4 vCPUs (AMD EPYC).", "Together these used 1.9 vCPU-hours."]}}